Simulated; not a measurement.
{"formula": "Ni3N", "space_group": "P6_322", "property": "electric field gradients and quadrupole couplings", "method": {"name": "r²SCAN", "program": "our DFT code", "known_error": "In our tests on 74 crystals, 83 quadrupole couplings of various elements lay typically 10% from the measured ones, and within 25% four times in five, though small ones can be far off."}, "notes": ["The gradients are for atoms at rest. Vzz is the tensor's principal value of largest size. A coupling is the size of eQVzz/h, for the isotope's tabulated quadrupole moment Q (Stone, IAEA, INDC(NDS)-0833, 2021).", "The gradient at Ni is less sure than the known error says. In our repeats of gradients over 0.3 × 10²¹ V/m² that passed our other checks, our DFT code's and VASP's sizes differed by over a quarter at 17 of 48 sites of Ni and 12 of 44 of Ir, against 4% of all others."], "caution": "Some of these results are doubtful; see the notes after them.", "values": {"sites": {"Ni": {"Vzz_1e21_V_per_m2": 7.35, "asymmetry": 0.26, "isotope": "61Ni", "quadrupole_coupling_size_MHz": 28.8, "highest_NQR_line_MHz": 14.6}, "N": {"Vzz_1e21_V_per_m2": 0.44, "asymmetry": 0.0, "Vzz_axis": "along c", "isotope": "14N", "quadrupole_coupling_size_MHz": 0.218, "highest_NQR_line_MHz": 0.164}}}, "structure": {"cell": {"a": 4.573, "c": 4.238}, "sites": [["Ni", "6g", 0.329, 0, 0], ["N", "2c", "1/3", "2/3", 0.25]], "relaxed_in": "r²SCAN", "starting_structure": "a calculated one from the Materials Project"}, "ground_state": {"method": "r²SCAN", "program": "our DFT code", "energy_above_hull_meV_per_atom": 31, "magnetic_order": "none"}, "notes_on_the_results": {"notes": ["By Löwdin's projections, N's p orbital along the axis of Vzz holds 1.42 electrons, and the two across it 1.44 each on average. These counts move charge from anions to cations, so they compare only between sites with like neighbours, and to about 0.03 electron. So small an imbalance says little about the gradient.", "At Ni, a coarser mesh of k-points may change the gradient by up to a quarter, or by 0.04 × 10²¹ V/m² where it is small."]}, "run_times": {"this_property": ["Our DFT code, r²SCAN single point with electric field gradients (8 atoms, 6,156 k-points): 29 s on 16 vCPUs (Intel Xeon).", "Our DFT code, r²SCAN single point with electric field gradients (8 atoms, 2,940 k-points): 28 s on 4 vCPUs (AMD EPYC).", "Our DFT code, r²SCAN single point (8 atoms, 1,452 k-points): 31 s on 4 vCPUs (AMD EPYC).", "Together these used 12 vCPU-minutes."]}}